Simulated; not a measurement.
{"formula": "Er2Mn2O7", "space_group": "Fd-3m", "property": "magnetic ordering temperature, exchange couplings and magnons", "method": {"name": "r²SCAN+U (U = 1.7 eV on Mn) fit to collinear orders' energies, with a classical Monte Carlo", "program": "Our DFT code and UppASD 6.0.2", "known_error": "On oxides and fluorides with a U it was mostly too low, and came within a quarter of the measured ordering temperature for 7 of 9 in our first test but only 1 of 11 in a second, where it gave 0.1 to 2 times the measured one, and it was far too high for a ferromagnetic iodide."}, "notes": ["The couplings are from the energies of collinear orders, with the relaxed crystal held. 10 runs were made, in cells of up to 44 atoms. The k-meshes have 25 to 64 points.", "The magnons are from linear spin-wave theory without anisotropy.", "The Curie–Weiss temperature is much rougher than an ordering temperature, and can have the wrong sign where couplings compete.", "A coupling's neighbours are the number of such pairs that an atom of its first site has, on average.", "With the same couplings, quantum spins S would have mean-field and Curie–Weiss temperatures (S + 1)/S times as large as these classical ones.", "With a U the couplings and magnons may still be too strong. Classical spins order too low, which can hide that in the temperature.", "The remaining notes are on the crystal's structure and ground state.", "Er is calculated as trivalent, with its 4f electrons held in the core, so their moment and levels are left out. Its PAW file is pslibrary's, regenerated with an added f projector that was set by agreement with VASP.", "In our tests on oxides, the gap in r²SCAN with a U missed measured ones by 0.5 eV on average, and was about as often too wide as too narrow.", "r²SCAN+U can choose the wrong magnetic order, or give one to a crystal that really has none."], "structure": {"origin_choice": 2, "cell": {"a": 9.847}, "sites": [["Er", "16c", 0, 0, 0], ["Mn", "16d", 0.5, 0.5, 0.5], ["O", "8a", 0.125, 0.125, 0.125], ["O", "48f", 0.4202, 0.125, 0.125]], "relaxed_in": "r²SCAN+U (U = 1.7 eV on Mn)", "starting_structure": "a measured one from the Crystallography Open Database"}, "values": {"curie_temperature_without_4f_moments_K": 55, "mean_field_temperature_without_4f_moments_K": 91, "curie_weiss_temperature_without_4f_moments_K": 91, "model_keeps_the_order": true, "magnon_bandwidth_meV": 22, "spin_wave_stiffness_meV_Å2": 27, "exchange_stiffness_pJ_per_m": 0.54, "mean_spins_with_what_they_induce_μB": {"Mn": 3.0}, "chief_couplings": [{"pair": "Mn–Mn", "distance_Å": 3.48, "neighbours": 6, "J_meV": 4.16}, {"pair": "Mn–Mn", "distance_Å": 6.03, "neighbours": 12, "J_meV": -0.1}, {"pair": "Mn–Mn", "distance_Å": 6.96, "neighbours": 6, "J_meV": -0.34}, {"pair": "Mn–Mn", "distance_Å": 6.96, "neighbours": 6, "J_meV": 0.28}]}, "ground_state": {"method": "r²SCAN+U", "program": "our DFT code", "energy_above_hull_meV_per_atom": 0, "magnetic_order_without_4f_moments": "ferromagnetic"}, "notes_on_the_results": {"notes": ["They are fitted to E = −Σ J e·e over pairs of unit vectors, so a positive J favours parallel spins. There are 4 couplings, out to 7.0 Å, which take in those of longer bonds. The fit misses the energies by 0.10 meV per spin, where those energies span 16 meV per spin. The 4f spins of Er are left out, since those electrons are held in the core. So these results are for the other spins alone. In the real crystal the 4f spins couple to those, which can change the order, its temperature and its magnons, most where the other spins' own couplings are weak.", "All of one atom's couplings add up to: Mn +23.4 meV.", "In the model this order is stable against every small turn, so no spiral, canting or other order lies lower."]}, "run_times": {"this_property": ["Our DFT code, r²SCAN+U single point, 3 runs (22 atoms, 4×4×4 k-mesh, spin-polarised): 16 to 36 s each on 4 vCPUs (AMD EPYC), summing to 71 s.", "Our DFT code, r²SCAN+U single point, 7 runs (44 atoms, spin-polarised): from 11 s (25 k-points) to 37 s (36 k-points) on 16 vCPUs (AMD EPYC), summing to 2.6 min.", "UppASD, classical Heisenberg Monte Carlo temperature scan with the model's ground state and spin waves (4 spins and 60 couplings per cell, supercells of some thousands of spins): 30 s on 16 vCPUs (AMD EPYC).", "Together these used 54 vCPU-minutes."]}}